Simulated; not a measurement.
{"formula": "La5In2Ge", "space_group": "Pbam", "property": "electric field gradients and quadrupole couplings", "method": {"name": "r²SCAN", "program": "dft", "known_error": "In our tests on 74 crystals, 83 quadrupole couplings of various elements lay typically 10% from the measured ones, and within 25% four times in five, though small ones can be far off."}, "notes": ["The gradients are for atoms at rest. Vzz is the tensor's principal value of largest size. A coupling is the size of eQVzz/h, for the isotope's tabulated quadrupole moment Q (Stone, IAEA, INDC(NDS)-0833, 2021). A site's number counts its element's sites in the structure's order.", "Spin–orbit coupling is left out, which can move the gradients at and beside In. In our tests it moved some heavy elements' by next to nothing, and Bi's in Bi₂Se₃ by over half.", "At La1, La2, La3 and Ge, a coarser mesh of k-points may change the gradient by up to a quarter, or by 0.04 × 10²¹ V/m² where it is small."], "values": {"sites": {"La1": {"Vzz_1e21_V_per_m2": 8.57, "asymmetry": 0.18, "isotope": "139La", "quadrupole_coupling_size_MHz": 42.7, "highest_NQR_line_MHz": 9.11}, "La2": {"Vzz_1e21_V_per_m2": 10.8, "asymmetry": 0.1, "isotope": "139La", "quadrupole_coupling_size_MHz": 53.7, "highest_NQR_line_MHz": 11.5}, "La3": {"Vzz_1e21_V_per_m2": 9.42, "asymmetry": 0.2, "isotope": "139La", "quadrupole_coupling_size_MHz": 46.9, "highest_NQR_line_MHz": 10.0}, "In": {"Vzz_1e21_V_per_m2": 5.96, "asymmetry": 0.51, "Vzz_axis": "at 65° to its shortest bond (to La)", "isotope": "115In", "quadrupole_coupling_size_MHz": 111, "highest_NQR_line_MHz": 18.1}, "Ge": {"Vzz_1e21_V_per_m2": 5.85, "asymmetry": 0.61, "isotope": "73Ge", "quadrupole_coupling_size_MHz": 27.7, "highest_NQR_line_MHz": 4.48}}}, "structure": {"cell": {"a": 7.004, "b": 13.509, "c": 5.381}, "sites": [["La", "2a", 0, 0, 0], ["La", "4g", 0.1441, 0.2834, 0], ["La", "4h", 0.1469, 0.586, 0.5], ["In", "4h", 0.1027, 0.8445, 0.5], ["Ge", "2c", 0, 0.5, 0]], "relaxed_in": "r²SCAN", "starting_structure": "a calculated one from the Alexandria database"}, "ground_state": {"method": "r²SCAN", "program": "dft", "energy_above_hull_meV_per_atom": 44, "magnetic_order": "none"}, "notes_on_the_results": {"notes": ["By Löwdin's projections, In's p orbital along the axis of Vzz holds 0.76 electrons, and the two across it 0.82 each on average. These counts move charge from anions to cations, so they compare only between sites with like neighbours, and to about 0.03 electron. In our tests an imbalance of under 0.2 electron followed the gradient poorly."]}, "run_times": {"this_property": ["r²SCAN single point with electric field gradients, 2 runs (16 atoms): 17 s (180 k-points) and 31 s (378 k-points) on 16 vCPUs (AMD EPYC).", "r²SCAN single point (16 atoms, 180 k-points): 30 s on 16 vCPUs (AMD EPYC).", "Together these used 21 vCPU-minutes."]}}